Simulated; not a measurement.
{"material": "amorphous SiO₂/largely crystalline HfO₂ with an oxide layer of 75% Y and 25% Gd", "family": "dipole layers between amorphous silica and largely crystalline hafnia", "design": {"dopant": "Y", "codopant": "Gd", "share": 25}, "added_cations_1e14_per_cm2": {"Gd": 1.81, "Y": 5.44}, "method": "Learned potentials made this structure. NEP89 quenched the two films, and PET-MAD relaxed them, and then, with every mass set to 25 u, melted the middle of the stack at 5000 K, held it at 3200 K for 4.5 ps, cooled it to 1400 K in 9 ps and then to 100 K, and relaxed it. r²SCAN in VASP at 420 eV (PAW, Γ point, dipole correction) then relaxed it for up to 12 steps, towards 0.12 eV/Å. Atoms tagged 0 stayed where the potentials put them, and those tagged 2 moved as one body. A threshold shift is the vacuum step of a blank, which is the same stack with a layer of HfO₂, less this stack's. The learned potential is poor for open 4f shells, so it melted Y in place of Gd, and only the DFT relaxation tells the two apart. There Gd is trivalent, with its 4f electrons held in the core, so their levels are left out of the gap. Our DFT code has no PAW file of Eu, Gd or Yb with 4f in the core, so VASP calculated these cells. The undoped ones are our DFT code's.", "check_against_measurements": "This method missed its check: for six elements, differences between mean shifts were 0.32 V off, where 0.25 was allowed and predicting no change gives 0.44. That supports a large change's direction, and not its size. The other quantities are unchecked. Measured with Gd alone, in other stacks: about −0.35 V from a cap of unknown dose, though +0.11 V without the gate's silicon overlayer (Caraveo-Frescas et al., Applied Physics Letters, 2012). Measured with Y alone, in other stacks: −0.14 V for 0.1 nm of its oxide, and −0.22 V for 0.7 nm (Zheng et al., IEEE Transactions on Electron Devices, 2022).", "limits": "There is no silicon channel, gate metal or fixed charge, and the layer was put at the interface by hand. The potentials have no explicit long-range electrostatics. PET-MAD's energies favour large dipoles more than r²SCAN's do, so it probably exaggerates differences between layers. The slab's free faces can set its gap. The melt's height is fixed by an assumed volume for each oxide, which the added thickness mostly repeats.", "note": "This is one small glass. Its step scatters from glass to glass by 0.6 to 1.2 V, depending on the layer, so only the mean of many is a prediction. A state's shares are of its weight inside VASP's PAW spheres, and another division would give other shares.", "zero_of_the_shifts": "The blank only adds HfO₂ to HfO₂, which should shift nothing, yet its vacuum step lies 0.26 ± 0.05 V from that of the stack with no layer, for an unknown cause. So the zero of these shifts is unsure by about that much, and those from the blank were mostly more negative than the measured ones.", "threshold_shift_of_all_cells_V": {"mean": -0.417, "standard_error": 0.066, "cells": 128, "mean_from_the_stack_with_no_layer": -0.152}, "r2SCAN": {"vacuum_step_hafnia_less_silica_eV": -1.262, "slab_gap_eV": 4.351, "highest_filled_state_shares": {"O": 0.95, "Si": 0.0, "Hf": 0.02, "Y": 0.03, "Gd": 0.0}, "lowest_empty_state_shares": {"O": 0.14, "Si": 0.0, "Hf": 0.79, "Y": 0.05, "Gd": 0.02}, "threshold_shift_V": 0.235, "largest_force_left_eV_per_angstrom": 0.297, "dopants": {"Gd": {"effective_coordination_number": 6.03, "oxygen_bond_angstrom": 2.313, "share_of_its_oxygens_on_Si": 0.0, "share_of_its_oxygens_on_Hf": 0.93}, "Y": {"effective_coordination_number": 4.91, "oxygen_bond_angstrom": 2.248, "share_of_its_oxygens_on_Si": 0.4, "share_of_its_oxygens_on_Hf": 0.6}}, "Si_O_Si_bridges": 43, "oxygens_on_one_Si": 10, "O_O_bonds": 0}, "structure_from_the_learned_potentials": {"cell_angstrom": [10.5, 10.5, 29.0], "elements": "O Si O Si O O O O O O Si O Si O O O O Si O Si O O O Si O O Si O O O O Si Si Si O O Si O Si O O O O O O O Si Si Si O Si O Si Si O Si O O O O Si O Si Si O O O O O O Si O O Hf O O O O O O O Hf O O Hf O O Hf Hf Hf Hf O O O O O Hf O O O O O Hf O Hf Hf Hf O Hf O Hf Hf O O O Hf O Hf Hf O O O O Hf O O O O O O Hf O O Hf O O Hf O O Hf Hf O O O Y Y O Y O O O Y O O O Gd Gd O O Y O Y O O", "tags": "10001100010110110101101110011001111100011100111000100111100001000000010011211212221112221112221121211221212112211211211221221222211222112112221111111111111111111111", "positions_angstrom": [[0.875, 3.165, 10.233], [8.499, 0.38, 6.306], [6.005, 5.307, 7.899], [9.253, 5.872, 6.841], [6.321, 2.582, 11.629], [7.182, 3.627, 9.427], [2.183, 1.842, 8.087], [8.112, 10.235, 7.749], [0.698, 2.908, 6.167], [6.333, 9.02, 9.252], [9.8, 2.844, 7.014], [9.509, 5.059, 10.202], [0.977, 1.919, 9.195], [5.594, 0.103, 7.28], [3.226, 1.391, 14.259], [6.913, 1.039, 9.599], [1.512, 9.627, 7.756], [6.588, 8.144, 10.598], [10.091, 1.973, 8.35], [9.152, 6.565, 9.712], [4.68, 4.004, 9.989], [7.318, 10.379, 5.294], [3.242, 0.007, 11.744], [4.97, 3.497, 11.553], [4.964, 4.686, 12.584], [7.854, 5.862, 6.009], [1.434, 7.113, 5.992], [7.758, 7.03, 10.348], [2.453, 8.183, 9.784], [1.994, 0.681, 5.727], [9.397, 4.352, 7.38], [9.6, 9.284, 14.984], [1.614, 0.013, 11.428], [10.047, 3.755, 11.037], [9.935, 7.695, 15.0], [1.005, 9.101, 11.813], [5.011, 2.874, 6.091], [5.503, 6.865, 5.791], [4.252, 7.87, 5.799], [8.365, 9.544, 16.104], [10.381, 7.48, 10.214], [1.094, 0.539, 10.024], [9.069, 6.907, 8.105], [4.816, 9.271, 5.083], [5.236, 7.458, 11.026], [1.737, 6.638, 11.974], [7.399, 2.361, 10.411], [2.5, 8.381, 8.147], [2.096, 2.129, 6.483], [8.59, 2.023, 6.284], [1.288, 7.762, 10.904], [5.71, 4.23, 5.51], [5.738, 3.947, 8.775], [7.378, 9.17, 13.364], [8.909, 2.54, 10.984], [3.103, 1.344, 12.685], [10.4, 4.165, 12.559], [1.685, 7.072, 7.612], [0.053, 6.23, 5.873], [9.991, 10.393, 6.0], [1.025, 9.971, 6.226], [3.676, 2.575, 11.881], [6.66, 10.376, 8.462], [6.28, 5.552, 6.298], [3.852, 8.416, 7.266], [5.303, 1.534, 5.209], [3.381, 3.003, 6.057], [5.571, 2.79, 7.636], [1.128, 8.597, 5.397], [1.38, 1.241, 12.535], [5.718, 0.02, 5.657], [2.946, 6.941, 5.306], [1.071, 2.528, 19.27], [6.712, 0.482, 15.885], [6.458, 9.307, 22.097], [8.328, 8.032, 19.932], [6.43, 8.499, 17.881], [6.455, 4.06, 22.098], [8.204, 5.458, 20.277], [8.208, 3.734, 23.909], [8.208, 8.986, 23.91], [4.706, 5.175, 22.392], [6.474, 10.322, 14.058], [3.841, 6.986, 14.409], [10.068, 1.315, 19.806], [9.956, 9.308, 22.094], [1.214, 1.292, 23.857], [8.206, 10.423, 22.384], [3.226, 6.247, 16.026], [2.805, 1.332, 19.664], [8.075, 4.209, 18.675], [9.96, 1.334, 21.903], [4.708, 1.292, 23.856], [2.954, 4.061, 22.099], [6.268, 2.411, 15.588], [8.743, 3.252, 17.041], [4.708, 10.422, 22.385], [4.786, 0.471, 19.954], [1.205, 3.732, 23.917], [7.126, 0.6, 17.974], [3.173, 8.078, 17.046], [6.457, 6.584, 21.907], [2.956, 7.838, 23.488], [9.569, 7.879, 17.761], [2.956, 2.585, 23.484], [4.76, 4.458, 18.356], [9.957, 2.588, 23.485], [2.894, 5.556, 18.164], [8.316, 9.391, 18.419], [1.202, 8.985, 23.911], [1.207, 5.173, 22.391], [8.036, 3.38, 15.266], [6.205, 3.169, 18.904], [2.959, 1.338, 21.897], [4.874, 0.204, 16.52], [2.775, 6.714, 19.833], [4.702, 3.732, 23.912], [9.943, 6.74, 19.67], [4.45, 9.305, 17.997], [9.96, 4.057, 22.098], [8.2, 1.295, 23.854], [1.166, 5.47, 20.295], [1.213, 6.545, 23.861], [1.206, 10.424, 22.383], [1.206, 7.877, 19.368], [2.961, 6.588, 21.904], [2.955, 9.313, 22.102], [9.956, 6.584, 21.907], [8.209, 6.544, 23.862], [10.004, 0.067, 18.252], [6.664, 1.417, 19.743], [6.455, 1.335, 21.898], [4.708, 8.982, 23.91], [6.458, 7.836, 23.489], [1.227, 0.194, 20.353], [8.485, 2.613, 19.84], [9.957, 7.84, 23.486], [4.637, 5.413, 20.162], [6.608, 5.566, 17.943], [6.455, 2.587, 23.482], [8.209, 5.174, 22.389], [4.707, 6.542, 23.866], [2.747, 10.49, 18.193], [3.605, 2.778, 18.392], [3.885, 2.273, 16.113], [3.984, 6.537, 12.371], [0.438, 10.07, 15.456], [0.669, 1.601, 14.653], [8.702, 5.239, 14.913], [1.674, 2.666, 16.194], [9.824, 5.274, 18.269], [7.997, 7.035, 16.007], [9.066, 1.931, 14.628], [8.208, 0.098, 20.248], [8.969, 9.674, 13.553], [6.393, 7.032, 19.738], [1.147, 4.125, 17.73], [7.185, 7.792, 14.195], [4.367, 4.55, 16.333], [1.052, 9.137, 17.546], [1.443, 5.534, 15.63], [0.15, 5.88, 13.887], [4.333, 8.065, 19.615], [7.139, 9.125, 11.776]]}, "structure_after_r2SCAN": {"cell_angstrom": [10.5, 10.5, 29.0], "elements": "O Si O Si O O O O O O Si O Si O O O O Si O Si O O O Si O O Si O O O O Si Si Si O O Si O Si O O O O O O O Si Si Si O Si O Si Si O Si O O O O Si O Si Si O O O O O O Si O O Hf O O O O O O O Hf O O Hf O O Hf Hf Hf Hf O O O O O Hf O O O O O Hf O Hf Hf Hf O Hf O Hf Hf O O O Hf O Hf Hf O O O O Hf O O O O O O Hf O O Hf O O Hf O O Hf Hf O O O Y Y O Y O O O Y O O O Gd Gd O O Y O Y O O", "tags": "10001100010110110101101110011001111100011100111000100111100001000000010011211212221112221112221121211221212112211211211221221222211222112112221111111111111111111111", "positions_angstrom": [[0.881, 3.176, 10.232], [8.499, 0.38, 6.306], [6.005, 5.307, 7.899], [9.253, 5.872, 6.841], [6.364, 2.635, 11.63], [7.196, 3.616, 9.407], [2.183, 1.842, 8.087], [8.112, 10.235, 7.749], [0.698, 2.908, 6.167], [6.332, 8.98, 9.159], [9.8, 2.844, 7.014], [9.559, 5.12, 10.303], [0.978, 1.913, 9.198], [5.594, 0.103, 7.28], [3.2, 1.645, 14.193], [6.921, 1.03, 9.617], [1.512, 9.627, 7.756], [6.571, 8.13, 10.516], [10.091, 1.973, 8.35], [9.184, 6.6, 9.713], [4.708, 4.06, 10.005], [7.318, 10.379, 5.294], [3.165, -0.077, 11.842], [4.955, 3.449, 11.542], [4.834, 4.586, 12.638], [7.854, 5.862, 6.009], [1.434, 7.113, 5.992], [7.854, 7.123, 10.417], [2.49, 8.217, 9.783], [1.994, 0.681, 5.727], [9.397, 4.352, 7.38], [9.675, 9.766, 14.573], [1.556, 0.025, 11.457], [10.084, 3.767, 11.078], [10.058, 8.186, 14.63], [0.93, 9.104, 11.798], [5.011, 2.874, 6.091], [5.503, 6.865, 5.791], [4.252, 7.87, 5.799], [8.509, 10.086, 15.744], [10.423, 7.542, 10.092], [1.096, 0.53, 10.019], [9.069, 6.907, 8.105], [4.816, 9.271, 5.083], [5.283, 7.251, 10.758], [1.696, 6.64, 11.858], [7.422, 2.363, 10.408], [2.5, 8.381, 8.147], [2.096, 2.129, 6.483], [8.59, 2.023, 6.284], [1.279, 7.821, 10.842], [5.71, 4.23, 5.51], [5.738, 3.947, 8.775], [7.283, 9.501, 13.202], [8.927, 2.578, 11.006], [3.085, 1.35, 12.656], [10.453, 4.111, 12.638], [1.685, 7.072, 7.612], [0.053, 6.23, 5.873], [9.991, 10.393, 6.0], [1.025, 9.971, 6.226], [3.713, 2.431, 11.67], [6.66, 10.376, 8.462], [6.28, 5.552, 6.298], [3.852, 8.416, 7.266], [5.303, 1.534, 5.209], [3.381, 3.003, 6.057], [5.571, 2.79, 7.636], [1.128, 8.597, 5.397], [1.357, 1.328, 12.461], [5.718, 0.02, 5.657], [2.946, 6.941, 5.306], [1.281, 3.171, 18.902], [7.012, 1.182, 15.46], [6.688, 10.034, 21.678], [8.594, 8.737, 19.515], [6.63, 9.254, 17.557], [6.686, 4.787, 21.679], [8.433, 6.163, 19.874], [8.439, 4.461, 23.49], [8.438, 9.713, 23.491], [4.936, 5.902, 21.973], [6.449, 10.738, 13.828], [3.952, 7.426, 13.902], [10.294, 1.959, 19.402], [10.187, 10.036, 21.675], [1.445, 2.019, 23.438], [8.437, 11.15, 21.965], [3.435, 6.936, 15.647], [3.014, 2.006, 19.259], [8.245, 4.898, 18.3], [10.19, 2.061, 21.484], [4.939, 2.019, 23.437], [3.184, 4.788, 21.68], [6.266, 3.072, 15.093], [8.583, 4.056, 16.541], [4.939, 11.149, 21.966], [5.006, 1.195, 19.538], [1.435, 4.459, 23.498], [7.414, 1.325, 17.544], [3.423, 8.814, 16.54], [6.688, 7.312, 21.488], [3.187, 8.565, 23.07], [9.802, 8.537, 17.369], [3.187, 3.312, 23.065], [4.96, 5.162, 17.973], [10.188, 3.315, 23.066], [3.178, 6.343, 17.777], [8.55, 10.08, 17.99], [1.433, 9.712, 23.492], [1.437, 5.9, 21.972], [7.985, 3.99, 14.755], [6.375, 3.889, 18.618], [3.19, 2.065, 21.478], [5.164, 0.975, 16.249], [3.001, 7.463, 19.444], [4.933, 4.459, 23.494], [10.164, 7.427, 19.237], [4.651, 10.033, 17.552], [10.19, 4.784, 21.679], [8.43, 2.022, 23.435], [1.394, 6.173, 19.862], [1.444, 7.272, 23.442], [1.436, 11.152, 21.964], [1.42, 8.561, 18.914], [3.192, 7.315, 21.485], [3.186, 10.04, 21.683], [10.187, 7.311, 21.488], [8.439, 7.271, 23.443], [10.242, 0.74, 17.825], [6.898, 2.097, 19.306], [6.686, 2.062, 21.479], [4.939, 9.709, 23.491], [6.688, 8.563, 23.07], [1.46, 0.867, 19.947], [8.736, 3.274, 19.346], [10.188, 8.567, 23.067], [4.838, 6.131, 19.776], [6.786, 6.28, 17.559], [6.685, 3.314, 23.063], [8.439, 5.901, 21.97], [4.938, 7.269, 23.447], [2.943, 11.205, 17.76], [3.743, 3.519, 18.012], [4.02, 2.882, 15.755], [3.967, 6.464, 12.088], [0.486, 10.631, 14.98], [0.558, 2.277, 14.364], [8.788, 5.795, 14.452], [1.706, 3.356, 15.791], [9.992, 5.924, 17.841], [8.193, 7.508, 15.817], [8.81, 2.231, 14.586], [8.436, 0.788, 19.836], [8.886, 10.03, 13.178], [6.585, 7.784, 19.34], [1.448, 4.844, 17.437], [7.148, 8.203, 14.15], [4.523, 5.219, 15.976], [1.272, 9.806, 17.072], [1.632, 6.227, 15.381], [0.279, 6.301, 13.701], [4.495, 8.812, 19.19], [6.881, 9.221, 11.672]]}, "run_times": ["melt and quench of 2 cells with the learned potential PET-MAD, 64 runs (164 atoms): 2,762 to 4,802 s each on 4 vCPUs (AMD EPYC, Intel Xeon).", "r²SCAN relaxation in VASP, 128 runs (164 atoms): 996 to 7,577 s each on 16 vCPUs (AMD EPYC, Intel Xeon).", "HSE06 single point in VASP, 4 runs (164 atoms): 1,537 to 2,194 s each on 16 vCPUs (AMD EPYC, Intel Xeon)."]}